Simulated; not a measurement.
{"formula": "Ca(OH)2", "space_group": "P-3m1", "property": "a first look at the phonon spectrum and its stability", "method": {"name": "harmonic phonons in a learned potential, starting from the crystal as relaxed in r²SCAN+rVV10", "program": "the learned potential PET-OMat", "settings": {"potential": "PET-OMat"}, "run_in": "PET-OMat", "by_quantity": ["standard entropy: PET-OMat, harmonic, on a structure that the potential relaxed and DFT didn't, at 298 K", "heat capacity: PET-OMat, harmonic, at constant volume, on a structure that the potential relaxed and DFT didn't, at 298 K", "highest phonon at Γ without LO–TO splitting: PET-OMat, harmonic, on a structure that the potential relaxed and DFT didn't"], "in_general": "The potential, and not DFT, relaxes the crystal. Force constants come from moving each atom in a supercell. A potential has no electric fields or spins, so the LO–TO splitting is missing. In PET-MAD, 14 of 217 non-magnetic crystals known at room temperature have imaginary modes, and nine in ten of the stable ones' entropies lie within 8% of measured ones (CRC Handbook; Robie and Hemingway, 1995). The potential gives the forces, and no DFT is run. Our own scripts relax the crystal, and find the force constants and frequencies at the calculated wavevectors. phonopy interpolates, and the scripts sum over its modes.", "caveats": ["The potential has no electric fields, so a polar insulator's LO–TO splitting is missing, and the top of its spectrum may be too low. PET-OMat learned no dispersion forces, so the low modes that move whole layers, chains or molecules are unsure."]}, "notes": ["Dispersion: every mode's frequency in cm⁻¹ along three lines from Γ, in the reciprocal axes of the conventional cell, up to the wave that doubles the primitive cell. A point with * is interpolated. On a superlattice under 10 Å across, a low mode with * can be off by half or more, as one was in HfVGe."], "values": {"has_no_imaginary_phonon_by_a_learned_potential": true, "lowest_optical_phonon_at_Γ_(negative_if_imaginary)_by_a_learned_potential_in_cm⁻¹": 239, "highest_phonon_at_Γ_without_the_LO_shift_by_a_learned_potential_in_cm⁻¹": 3738, "lowest_phonon_among_the_waves_that_double_the_cell_(negative_if_imaginary)_by_a_learned_potential_in_cm⁻¹": 43, "most_imaginary_phonon_(negative_or_0_if_there_is_none)_by_a_learned_potential_in_cm⁻¹": 0, "top_of_the_phonon_spectrum_by_a_learned_potential_in_cm⁻¹": 3746, "mean_phonon_frequency_by_a_learned_potential_in_cm⁻¹": 794, "ratio_of_the_lowest_phonon_gap's_upper_edge_to_its_lower_(1_if_there_is_no_gap)_by_a_learned_potential": 4.57, "zero-point_energy_by_a_learned_potential_in_meV_per_atom": 147.6, "vibrational_entropy_at_298_K_by_a_learned_potential_in_J/(K·mol_of_atoms)": 17.1, "harmonic_heat_capacity_at_298_K_by_a_learned_potential_in_J/(K·mol_of_atoms)": 16.9}, "structure": {"cell": {"a": 3.568, "c": 4.762}, "sites": [["Ca", "1a", 0, 0, 0], ["O", "2d", "1/3", "2/3", 0.2402], ["H", "2d", "1/3", "2/3", 0.4426]], "relaxed_in": "r²SCAN+rVV10", "starting_structure": "a measured one from the Crystallography Open Database"}, "notes_on_the_results": {"notes": ["Harmonic phonons in the learned potential PET-OMat, which learned PBE, from moving each atom in a supercell at least 9 Å across. The potential itself relaxed the crystal, to 11.21 Å³ per atom, and every value here is for that structure, which DFT didn't relax. The potential has no electric fields, so a polar insulator's LO–TO splitting is missing, and the top of its spectrum may be too low. PET-OMat learned no dispersion forces, so the low modes that move whole layers, chains or molecules are unsure.", "Stability: no mode is imaginary at the wavevectors that were calculated, and the interpolation finds none between them, though it can miss a weak instability to a uniform strain.", "At Γ the optical modes are at 239 (×2), 269 (×2), 341, 350, 379 (×2), 680 (×2), 3706 and 3738 cm⁻¹. The whole spectrum's top is 3746 cm⁻¹.", "On the zone's boundary, where a wave doubles the cell, the lowest mode at each point is 43 cm⁻¹ at A, 116 cm⁻¹ at M and 117 cm⁻¹ at L. The softest has 55% of its kinetic energy on Ca and 44% on O, and moves the atoms mostly perpendicular to c.", "Branches, with each element's share of their kinetic energy: 13 from 0 to 811 cm⁻¹ (45% O, 32% H, 23% Ca); 2 from 3706 to 3746 cm⁻¹ (94% H). The gap between them is 2895 cm⁻¹ wide, and the frequency of its upper edge is 4.57 times that of its lower edge.", "The mean frequency is 794 cm⁻¹. By element it is 207 for Ca, 336 for O and 1545 for H. At 298 K the root-mean-square displacement along one axis, averaged over all directions, is 0.107 Å for Ca, 0.117 Å for O and 0.212 Å for H. The displacements are rough, since they rest on long waves that slide layers, chains or molecules past one another.", "The zero-point energy is 147.6 meV per atom, and the vibrational free energy, with it, is 124 meV per atom at 298 K, 49 at 600 K and −100 at 1000 K. At 298 K the entropy is 17.1 and the heat capacity at constant volume 16.9 J/(K·mol of atoms), which is 68% of 3R. These leave out anharmonicity, thermal expansion and any part of the electrons or spins.", "Along (ζ, 0, 0), ζ = 0: 0 (×3), 239 (×2), 269 (×2), 341, 350, 379 (×2), 680 (×2), 3706, 3738; ζ = 1/8*: 29, 65, 91, 237, 246, 274, 307, 332, 333, 368, 451, 686, 692, 3707, 3737; ζ = 1/4*: 65, 113, 161, 236, 262, 279, 293, 314, 340, 358, 544, 709, 717, 3710, 3734; ζ = 3/8*: 99, 132, 214, 236, 263, 277, 280, 305, 305, 365, 553, 734, 741, 3713, 3730; ζ = 1/2: 116, 134, 238, 244, 245, 277, 286, 294, 311, 349, 539, 740, 751, 3715, 3728.", "Along (ζ, ζ, 0), ζ = 0: as above; ζ = 1/6: 73, 123, 178, 249, 253, 270, 296, 302, 328, 360, 576, 686, 748, 3711, 3733; ζ = 1/4*: 92, 175, 220, 245, 249, 257, 287, 296, 311, 352, 599, 663, 795, 3717, 3728; ζ = 1/3: 90, 229 (×2), 249 (×2), 249, 292, 303 (×2), 322, 623 (×2), 811, 3724 (×2); ζ = 1/2: 116, 134, 238, 244, 245, 277, 286, 294, 311, 349, 539, 740, 751, 3715, 3728.", "Along (0, 0, ζ), ζ = 0: as above; ζ = 1/8*: 16 (×2), 38, 237 (×2), 270 (×2), 332, 371, 383 (×2), 678 (×2), 3707, 3739; ζ = 1/4*: 30 (×2), 70, 234 (×2), 271 (×2), 333, 392 (×2), 400, 674 (×2), 3710, 3742; ζ = 3/8*: 39 (×2), 91, 232 (×2), 272 (×2), 339, 400 (×2), 423, 669 (×2), 3712, 3745; ζ = 1/2: 43 (×2), 99, 231 (×2), 272 (×2), 343, 404 (×2), 431, 667 (×2), 3713, 3746."]}, "run_times": {"this_calculation": ["The learned potential PET-OMat, relaxation, and finite-displacement phonons in a supercell (120 atoms, 30 displacements): 16 s on 4 vCPUs (Intel Xeon).", "phonopy, phonon spectrum and thermal properties from given force constants (5 atoms): 3 s on 4 vCPUs (AMD EPYC).", "phonopy, phonon dispersion from given force constants (5 atoms): 1 s on 4 vCPUs (AMD EPYC).", "Together these used 80 vCPU-seconds."]}}